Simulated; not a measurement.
{"formula": "Ba3ZnON2", "space_group": "P4/mmm", "property": "large polarons", "method": {"name": "r²SCAN, by Fröhlich's model and Feynman's solution of it, from the band masses, the Born charges and the vibrations at Γ", "program": "dft", "known_error": "In our tests on six simple semiconductors and halides, the electrons' coupling lay within 20% of the value that follows from measurements in five (listed by Devreese, arXiv:cond-mat/0004497) and was half of it in CuCl (whose measured phonon we took from memory), and holes, edges of d or f bands and compounds of Pb, Bi or Po weren't tested."}, "notes": ["Masses are in electron masses, at the polar phonons' energy from each band edge, and α is the Fröhlich coupling. The model leaves out short-range forces, which can trap a carrier whatever its α."], "caution": "Some of these results are doubtful; see the notes after them.", "values": {"electron_frohlich_coupling": 2.59, "electron_polaron_binding_meV": 95, "electron_polaron_mass_m_e": 1.1, "hole_frohlich_coupling": null, "hole_polaron_binding_meV": null, "hole_polaron_mass_m_e": null, "mean_longitudinal_polar_phonon_meV": 36}, "structure": {"cell": {"a": 4.107, "c": 9.167}, "sites": [["Ba", "1a", 0, 0, 0], ["Ba", "2h", 0.5, 0.5, 0.2818], ["Zn", "1b", 0, 0, 0.5], ["O", "1c", 0.5, 0.5, 0], ["N", "2g", 0, 0, 0.3011]], "relaxed_in": "r²SCAN", "starting_structure": "a calculated one from the Materials Project"}, "ground_state": {"method": "r²SCAN", "program": "dft", "energy_above_hull_meV_per_atom": 9, "magnetic_order": "none"}, "notes_on_the_results": {"notes": ["ε∞ is 5.84 and ε₀ is 55.0, and 1/ε∞ − 1/ε₀, as a mean over directions, is 0.156. The longitudinal polar modes that screen most lie between 20 and 49 meV.", "Electrons, at A: the conductivity mass is 0.60, and α uses ⟨√m⟩² = 0.64, over 2 bands. Summed over the polar modes, α is 2.59, and with a mean phonon of 35 meV the length √(ħ/2mω) is 13.0 Å. The polaron is bound by 95.0 meV, and its mass is 1.1. With the band's anisotropy, the coupling is taken to add to the polaron's mass as α = 2.88 would in a round band. The bands' mixing, which is left out, would make the polaron heavier. By direction and band, the masses run from about 0.31 to 1.6 or more, so one mass stands for them only roughly.", "Holes, at A: the conductivity mass is 0.84, and α uses ⟨√m⟩² = 0.94, over 2 bands. Summed over the polar modes, α is 3.07, and with a mean phonon of 36 meV the length √(ħ/2mω) is 10.7 Å. The polaron is bound by 114 meV, and its mass is 1.7. The bands' mixing, which is left out, would make the polaron heavier. By direction and band, the masses run from about 0.40 to 3.9 or more, so one mass stands for them only roughly. None of these numbers for the holes counts as a value, since in r²SCAN another valley at Z, or a flat stretch of the band, lies within 0.05 eV of their edge, and the model leaves that out.", "With so narrow a calculated gap, ε∞ and a light band's mass can be far off, and the polarons' values with them.", "The remaining notes are on the crystal's structure and ground state.", "At its size, the gap in r²SCAN is typically 20 to 40% too narrow, by our tests, and can be under half the real one."]}, "run_times": {"this_property": ["r²SCAN DFPT Γ-point phonons, permittivity and Born charges with their ground state (7 atoms, 256 k-points, further k-points of its own for the field's response): 50 s on 16 vCPUs (AMD EPYC).", "r²SCAN DFPT Γ-point phonons with their ground state (7 atoms, 968 k-points): 51 s on 16 vCPUs (AMD EPYC).", "r²SCAN single point with band energies, 3 runs (7 atoms, 144 k-points): from 7 s (bands at 3 k-points) to 10 s (bands at 49 k-points) on 4 vCPUs (AMD EPYC), summing to 25 s.", "Together these used 29 vCPU-minutes."]}}